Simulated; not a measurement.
{"formula": "Tl2PbP2O7", "space_group": "R32", "property": "relaxed structure and formation energy", "method": {"name": "r²SCAN", "program": "dft", "known_error": "On oxides and halides in our tests, it missed measured formation enthalpies by 0.07 eV per atom and volumes by 1% on average. Its competing phases and elements may have used any of our builds. Put on one zero, their energies agreed within 0.13 meV per atom in nine of ten, but about one magnetic run in fifty ended in another state."}, "notes": ["A learned potential took the relaxation's first steps, and DFT finished it. No distortion of lower symmetry was looked for, except any that an order of spins or orbitals brings, so the crystal may be unstable against one.", "The values with spin–orbit coupling rest on a further run, with no atom moved. All the others leave it out. In our tests on four compounds of Pb, formation energies lay 0.12 eV per atom below measured enthalpies on average without the coupling, and 0.03 below with it.", "The hull is built from a list of measured and predicted phases of these elements, in the same method. Most of those were relaxed by a learned potential and then loosely by DFT, which in a few left the potential's cell as it was.", "Without spin–orbit coupling, which lowers free atoms of Tl, Pb, Bi and Po, the cohesive energy is too high.", "A label such as O1 counts that element's sites, in the structure's order.", "The formation energy is relative to hcp Tl, fcc Pb, black P (measured enthalpies usually start from red P or else from white P, which lies higher) and O₂ molecules.", "Our list of phases has no other structure of this formula, so none was compared.", "The gap in r²SCAN is typically 20 to 30% too narrow, by our tests.", "With spin–orbit coupling a gap in r²SCAN is usually too narrow, so it needn't be nearer the real one than the gap without."], "values": {"formation_energy_eV_per_atom": -1.906, "energy_above_hull_meV_per_atom": 49, "cohesive_energy_eV_per_atom": 4.71, "band_gap_eV": 2.99, "gap_is_direct": false, "least_direct_gap_eV": 3.96, "density_g_per_cm3": 6.45, "volume_Å3_per_atom": 16.96, "magnetic_order": "none", "formation_energy_with_spin_orbit_eV_per_atom": -1.846, "band_gap_with_spin_orbit_eV": 2.76, "least_direct_gap_with_spin_orbit_eV": 3.38, "dimensions_of_bonding": 3, "is_polar": false, "nearest_neighbours_Å": {"P–O": 1.52, "Pb–O": 2.55, "Tl–O": 2.67}, "neighbours": {"Tl": "3 O at 2.67 Å [TlO₃ trigonal pyramid]", "Pb": "6 O at 2.55 Å", "P": "4 O (3 at 1.52 and 1 at 1.62 Å)", "O1": "2 P at 1.62 Å (180° apart)", "O2": "1 P at 1.52 Å, 1 Pb at 2.55 Å and 1 Tl at 2.67 Å"}, "shortest_distances_of_other_pairs_Å": {"Tl–Tl": 3.61}, "lowest_mixture_of_other_formulas": [{"formula": "Pb2P2O7", "space_group": "P-1", "share_of_atoms": 0.458, "formation_energy_eV_per_atom": -2.141, "structure_is_from": "the Materials Project"}, {"formula": "Tl3PO4", "space_group": "P6_3", "share_of_atoms": 0.333, "formation_energy_eV_per_atom": -1.68, "structure_is_from": "the Materials Project"}, {"formula": "TlPO3", "space_group": "P-42_1c", "share_of_atoms": 0.208, "formation_energy_eV_per_atom": -1.987, "structure_is_from": "the Materials Project"}], "energy_above_that_mixture_meV_per_atom": 49}, "structure": {"cell": {"a": 5.725, "c": 21.507}, "sites": [["Tl", "6c", 0, 0, 0.2005], ["Pb", "3a", 0, 0, 0], ["P", "6c", 0, 0, 0.4248], ["O", "3b", 0, 0, 0.5], ["O", "18f", 0.0442, 0.2763, 0.5933]], "relaxed_in": "r²SCAN", "before_relaxation": {"source": "a calculated one from the Alexandria database", "space_group": "R32", "cell": {"a": 5.838, "c": 21.681}, "sites": [["Tl", "6c", 0, 0, 0.2043], ["Pb", "3a", 0, 0, 0], ["P", "6c", 0, 0, 0.4249], ["O", "3b", 0, 0, 0.5], ["O", "18f", 0.0543, 0.2772, 0.5932]]}}, "notes_on_the_results": {"notes": ["Through its 3 O, Tl shares corners with 3 Pb and 3 P. Through its 6 O, Pb shares corners with 6 Tl and 6 P. Through its 4 O, P shares corners with 3 Tl, 3 Pb and 1 P (P–O–P 180°).", "No moments survive from a start with parallel spins.", "The band gap is indirect, from the zone-boundary point k = (0, 0, 1.5) to a point near k = (0.32, 0.32, 0). The least direct gap lies at a point near k = (0, 0.12, 1.32). Here k is in the reciprocal axes of the conventional cell."]}, "run_times": {"relaxation_and_ground_state": ["The learned potential PET-MAD, first guess at the structure, which DFT may not use (12 atoms): 14 s on 4 vCPUs (AMD EPYC).", "r²SCAN single point, 2 runs (12 atoms): 7 s (36 k-points) and 15 s (4×4×4 k-mesh, spin-polarised) on 4 vCPUs (Intel Xeon).", "r²SCAN relaxation (12 atoms, 4×4×4 k-mesh, 8 steps): 31 s on 4 vCPUs (Intel Xeon).", "r²SCAN relaxation (12 atoms, 196 k-points, 2 steps): 8 s on 16 vCPUs (Intel Xeon).", "r²SCAN single point with band energies, 3 runs (12 atoms, 4×4×4 k-mesh): from 12 s (bands at 8 k-points) to 26 s (bands at 49 k-points) on 4 vCPUs (Intel Xeon), summing to 56 s.", "r²SCAN+SOC single point with band energies, 2 runs (12 atoms, 36 k-points): 11 s (bands at 12 k-points) and 13 s (with a search for the band edges over many further k-points) on 16 vCPUs (Intel Xeon).", "Together these used 17 vCPU-minutes."]}}